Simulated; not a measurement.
{"formula": "GaN", "space_group": "P6_3mc", "property": "relaxed structure and ground state", "method": {"name": "PBE", "program": "VASP 6.6.1", "in_general": "The crystal is relaxed with density functional theory in VASP, a plane-wave PAW code, using PBE, a GGA functional, with spin. DFT starts from a learned potential's guess (PET-MAD or PET-OMat) where that lies near the starting structure, and from the starting structure too where the guess goes far. A few collinear magnetic orders are tried wherever a moment survives, and the relaxation keeps the starting symmetry unless such an order lowers it. All this is at 0 K, for perfectly ordered crystals, without zero-point energy, spin–orbit coupling, a Hubbard U or long-range dispersion forces. VASP gives the energies, forces and stresses, and our own optimiser moves the atoms and the cell, with the stress corrected for the finite cutoff."}, "structure": {"cell": {"a": 3.222, "c": 5.246}, "sites": [["Ga", "2b", "1/3", "2/3", 0], ["N", "2b", "1/3", "2/3", 0.3769]], "relaxed_in": "PBE", "starting_structure": "a calculated one from the Materials Project", "before_relaxation": {"space_group": "P6_3mc", "cell": {"a": 3.189, "c": 5.192}, "sites": [["Ga", "2b", "1/3", "2/3", 0], ["N", "2b", "1/3", "2/3", 0.3768]]}}, "values": {"volume_Å3_per_atom": 11.79, "density_g_per_cm3": 5.9, "formation_energy_eV_per_atom": -0.439, "band_gap_eV": 1.7, "least_direct_gap_eV": 1.7, "magnetic_order": "none"}, "notes_on_the_results": {"notes": ["Relaxed GaN: space group P6_3mc, 4 atoms in the primitive cell, 11.79 Å³ per atom, 5.90 g/cm³", "Neighbours: Ga has 4 N (3 at 1.97 and 1 at 1.98 Å) [GaN₄ tetrahedron]. N has 4 Ga (3 at 1.97 and 1 at 1.98 Å). The shortest Ga–Ga distance is 3.22 Å.", "Formation energy: −0.439 eV per atom, from α-Ga (space group Cmce) and N₂ molecules.", "Magnetism: no moments survive from a start with parallel spins.", "Band gap (PBE): 1.70 eV, direct, at Γ."]}, "run_times": {"this_calculation": ["VASP, PBE single point, 2 runs (4 atoms): 8 s (144 k-points, spin-polarised, light settings) and 9 s (486 k-points) on 16 vCPUs (AMD EPYC).", "The learned potential PET-OMat, finite-difference Hessian to precondition DFT's relaxation (4 atoms): 7 s on 4 vCPUs (Intel Xeon).", "VASP, PBE relaxation (4 atoms, 144 k-points, 2 steps): 7 s on 16 vCPUs (Intel Xeon).", "VASP, PBE single point with band energies (4 atoms, 245 k-points, bands at 128 k-points): 13 s on 16 vCPUs (AMD EPYC).", "Together these used 10 vCPU-minutes."]}}